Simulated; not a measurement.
{"material": "Au(111) on Ta₂Si(112) (CuAl₂ structure)", "family": "metal films on silicides and a germanide", "design": {"metal": "Au(111)", "substrate": "Ta2Si(112)"}, "interface": "Au(111) on Ta₂Si(112) (CuAl₂ structure)", "metal_structure": "fcc", "model": "A clean film on a clean face, at 0 K. It is strained to a common cell with at least six of its atoms to a layer, and never to a smaller one or a multiple of that, even where the two lattices match, so it usually meets the face at many different sites. The work of adhesion is the work to part them, or twice the metal's surface energy if that is less. The contact angle follows from it by the Young–Dupré equation.", "method": "r²SCAN+rVV10 with PAW at 450 eV, in the DFT code. The learned potential PET-MAD searched for the face's reconstruction and the film's placing, and DFT relaxed the lowest that it found, with the ceramic's lower half held and the film's outer layers rigid. There is no dipole correction. Each material's crystal and surface energy, and an insulator's band edges, were calculated once beforehand, and aren't among this design's timed runs.", "check_against_measurements": {"summary": "No measurement of wetting was found for these crystals, so the values are unchecked. On insulating oxides and halides, the same method's changes were 0.73 J/m² off, against 0.84 for predicting none.", "properties": {}}, "work_of_adhesion_J_per_m2": 2.45, "work_to_part_J_per_m2": 2.96, "work_to_part_before_sides_relax_J_per_m2": 3.13, "work_to_part_by_PET_MAD_J_per_m2": 2.61, "contact_angle_degrees": 0, "metal_surface_energy_J_per_m2": 1.22, "ceramic_surface_energy_mean_of_both_faces_J_per_m2": 2.95, "first_layer_above_highest_ceramic_atom_angstrom": 2.1, "first_layer_to_nearest_ceramic_atom": {"Au–Ta": {"least_angstrom": 2.68, "mean_angstrom": 2.82}, "Au–Si": {"least_angstrom": 2.57, "mean_angstrom": 2.91}}, "in_the_top_angstrom_of_a_cell_of_the_bare_face": "4 Ta and 2 Si", "area_angstrom2": 43.8, "film_principal_strains": [0.0013, 0.0004], "angle_as_laid_between_film_shortest_in_plane_bond_and_face_shortest_repeat_degrees": 30.0, "k_mesh": [5, 3, 1], "crystals": ["Ta₂Si is indexed in I4/mcm, with a = 6.153 Å, c = 5.041 Å, as DFT relaxed it. It started from the Materials Project's entry mp-2783, which PET-MAD relaxed first."], "structure_relaxed_by_PET_MAD": {"cell_angstrom": [[0.0, 5.028, 0.0], [-8.702, 0.0, 0.0], [0.0, 0.0, 27.556]], "elements": ["Ta", "Ta", "Ta", "Si", "Si", "Ta", "Ta", "Si", "Ta", "Ta", "Si", "Ta", "Ta", "Ta", "Si", "Si", "Ta", "Ta", "Ta", "Si", "Ta", "Ta", "Si", "Ta", "Au", "Au", "Au", "Au", "Au", "Au", "Au", "Au", "Au", "Au", "Au", "Au", "Au", "Au", "Au", "Au", "Au", "Au", "Au", "Au", "Au", "Au", "Au", "Au"], "positions_angstrom": [[-6.525, 0.607, 5.5], [-0.762, 4.512, 5.949], [-3.586, 4.514, 5.953], [-4.317, 1.955, 5.599], [-0.033, 1.954, 5.601], [-6.526, 3.147, 6.502], [-2.176, 1.872, 7.152], [-0.003, 3.14, 7.974], [-5.096, 0.658, 7.954], [-7.957, 0.658, 7.955], [-4.348, 3.14, 7.974], [-2.175, 4.443, 8.684], [-6.526, 3.049, 9.484], [-0.784, 1.866, 10.132], [-4.386, 4.393, 10.142], [-8.667, 4.394, 10.14], [-3.57, 1.864, 10.131], [-6.526, 0.656, 11.012], [-2.172, 4.376, 11.508], [-8.7, 0.544, 12.442], [-5.058, 3.076, 12.329], [-7.989, 3.083, 12.326], [-4.349, 0.536, 12.44], [-2.178, 1.93, 12.704], [-2.184, 4.381, 14.369], [-0.656, 1.984, 14.937], [-5.119, 4.473, 14.851], [-3.7, 1.984, 14.933], [-7.953, 4.471, 14.853], [-6.529, 1.983, 14.465], [-2.176, 1.097, 17.208], [-0.741, 3.651, 17.259], [-5.102, 1.115, 17.251], [-3.609, 3.652, 17.255], [-7.948, 1.114, 17.252], [-6.526, 3.608, 17.243], [-2.173, 2.789, 19.689], [-0.723, 0.275, 19.689], [-5.074, 2.789, 19.689], [-3.623, 0.275, 19.689], [-7.974, 2.789, 19.689], [-6.524, 0.275, 19.689], [-2.173, 4.465, 22.056], [-0.723, 1.951, 22.056], [-5.074, 4.465, 22.056], [-3.623, 1.951, 22.056], [-7.974, 4.465, 22.056], [-6.524, 1.951, 22.056]]}, "structure_relaxed_by_DFT": {"cell_angstrom": [[0.0, 5.028, 0.0], [-8.702, 0.0, 0.0], [0.0, 0.0, 27.556]], "elements": ["Ta", "Ta", "Ta", "Si", "Si", "Ta", "Ta", "Si", "Ta", "Ta", "Si", "Ta", "Ta", "Ta", "Si", "Si", "Ta", "Ta", "Ta", "Si", "Ta", "Ta", "Si", "Ta", "Au", "Au", "Au", "Au", "Au", "Au", "Au", "Au", "Au", "Au", "Au", "Au", "Au", "Au", "Au", "Au", "Au", "Au", "Au", "Au", "Au", "Au", "Au", "Au"], "positions_angstrom": [[-6.525, 0.607, 5.5], [-0.762, 4.512, 5.949], [-3.586, 4.514, 5.953], [-4.317, 1.955, 5.599], [-0.033, 1.954, 5.601], [-6.526, 3.147, 6.502], [-2.176, 1.872, 7.152], [-0.003, 3.14, 7.974], [-5.096, 0.658, 7.954], [-7.957, 0.658, 7.955], [-4.348, 3.14, 7.974], [-2.175, 4.443, 8.684], [-6.526, 3.082, 9.466], [-0.751, 1.85, 10.134], [-4.372, 4.394, 10.165], [-8.68, 4.394, 10.166], [-3.6, 1.85, 10.134], [-6.526, 0.657, 10.94], [-2.176, 4.443, 11.58], [-8.661, 0.576, 12.486], [-5.109, 3.086, 12.314], [-7.943, 3.085, 12.314], [-4.392, 0.576, 12.486], [-2.175, 1.97, 12.615], [-2.176, 4.398, 14.509], [-0.633, 2.033, 14.811], [-5.102, 4.614, 14.753], [-3.718, 2.033, 14.811], [-7.953, 4.614, 14.753], [-6.527, 2.158, 14.626], [-2.176, 1.16, 17.059], [-0.736, 3.716, 17.132], [-5.102, 1.19, 17.145], [-3.616, 3.716, 17.132], [-7.952, 1.19, 17.145], [-6.527, 3.702, 17.152], [-2.176, 2.854, 19.495], [-0.726, 0.34, 19.495], [-5.076, 2.854, 19.495], [-3.626, 0.34, 19.495], [-7.977, 2.854, 19.495], [-6.527, 0.34, 19.495], [-2.176, 4.53, 21.862], [-0.726, 2.016, 21.862], [-5.076, 4.53, 21.862], [-3.626, 2.016, 21.862], [-7.977, 4.53, 21.862], [-6.527, 2.016, 21.862]]}, "work_of_adhesion_is_capped": "The calculated work to part is larger than the metal's own work of cohesion, so the work of adhesion is the latter. The work to part is the interface's, and a margin of under about 0.1 J/m² doesn't settle which would break first.", "run_times": ["search of a film's placings with PET-MAD (48 atoms): 38 s on 16 vCPUs (AMD EPYC).", "r²SCAN+rVV10 relaxation of a slab, 5 runs (24 to 48 atoms): 28 to 391 s each on 16 vCPUs (AMD EPYC, Intel Xeon)."]}